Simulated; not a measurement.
{"formula": "Ba6SrCa8", "space_group": "R-3", "property": "magnetic moments under pressure", "method": {"name": "r²SCAN, from cells of slightly less and more volume with the shape and atoms relaxed, at 0 K", "program": "dft", "known_error": "In our tests of r²SCAN on three strongly magnetic metals, the net moment's fall with pressure was within 12% of the measured one in two of them, but three times too small in YFe₂, and in 29 crystals whose d ln m/d ln V was 1 or more, another meta-GGA found no magnetic order in half, and typically differed by a factor of two in the rest."}, "caution": "The crystal's structure or ground state is in some doubt; see the notes after the results.", "values": {"log_moment_slope_with_log_volume": 0.26, "hydrostatic_bulk_modulus_GPa": 11.6}, "structure": {"cell": {"a": 10.33, "c": 25.669}, "sites": [["Ba", "18f", 0.0106, 0.2449, 0.713], ["Sr", "3a", 0, 0, 0], ["Ca", "6c", 0, 0, 0.4274], ["Ca", "18f", 0.0564, 0.7996, 0.1338]], "relaxed_in": "r²SCAN", "starting_structure": "a calculated one from the Alexandria database"}, "ground_state": {"method": "r²SCAN", "program": "dft", "energy_above_hull_meV_per_atom": 60, "magnetic_order": "antiferromagnetic"}, "notes_on_the_results": {"notes": ["With 2% less and more volume (steps of 0.02 in ln V), and the shape and atoms relaxed, in the same magnetic order, the pressure changes by +0.24 and −0.23 GPa, which is a bulk modulus of 11.6 GPa. Each 1% of volume changes a by 0.36% and c by 0.29%.", "The integral of the spin density's size, which is 0.52 μB per atom, changes by −0.59% when squeezed and by +0.46% when stretched, so d ln m/d ln V is 0.26.", "The remaining notes are on the crystal's structure and ground state.", "Only some starts reach its moments, and DFT often gives such a metal moments that the real one lacks, so this one's may not be real."]}, "run_times": {"this_property": ["r²SCAN relaxation in a fixed cell, 5 runs (30 atoms, 64 k-points, spin-polarised): from 2.0 min (1 step) to 5.0 min (4 steps) on 16 vCPUs (AMD EPYC), summing to 17 min."]}}